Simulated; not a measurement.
{"formula": "Cs2HgSn3S8", "space_group": "P2_12_12_1", "property": "relaxed structure and ground state", "method": {"name": "LAK", "program": "VASP 6.6.1", "in_general": "The crystal is relaxed with density functional theory in VASP, a plane-wave PAW code, using LAK, a meta-GGA functional, with spin. DFT starts from a learned potential's guess (PET-MAD or PET-OMat) where that lies near the starting structure, and from the starting structure too where the guess goes far. A few collinear magnetic orders are tried wherever a moment survives, and the relaxation keeps the starting symmetry unless such an order lowers it. All this is at 0 K, for perfectly ordered crystals, without zero-point energy, spin–orbit coupling, a Hubbard U or long-range dispersion forces. VASP gives the energies, forces and stresses, and our own optimiser moves the atoms and the cell, with the stress corrected for the finite cutoff."}, "structure": {"cell": {"a": 7.844, "b": 12.614, "c": 18.339}, "sites": [["Cs", "4a", 0.2402, 0.1896, 0.1596], ["Cs", "4a", 0.2459, 0.136, 0.553], ["Hg", "4a", 0.0302, 0.9973, 0.3473], ["Sn", "4a", 0.0184, 0.4753, 0.6545], ["Sn", "4a", 0.233, 0.4292, 0.9859], ["Sn", "4a", 0.2335, 0.45, 0.3244], ["S", "4a", 0.0006, 0.0918, 0.7366], ["S", "4a", 0.0082, 0.6077, 0.5547], ["S", "4a", 0.0192, 0.8825, 0.228], ["S", "4a", 0.0287, 0.8742, 0.4625], ["S", "4a", 0.2266, 0.8652, 0.8522], ["S", "4a", 0.2307, 0.6279, 0.1586], ["S", "4a", 0.2357, 0.6173, 0.9498], ["S", "4a", 0.23, 0.6376, 0.3618]], "relaxed_in": "LAK", "starting_structure": "a measured one from the Crystallography Open Database", "before_relaxation": {"space_group": "P2_12_12_1", "cell": {"a": 7.667, "b": 12.341, "c": 17.901}, "sites": [["Cs", "4a", 0.2379, 0.1837, 0.1593], ["Cs", "4a", 0.2458, 0.1368, 0.5541], ["Hg", "4a", 0.0301, 0.9951, 0.3503], ["Sn", "4a", 0.0148, 0.4811, 0.6516], ["Sn", "4a", 0.231, 0.4269, 0.9842], ["Sn", "4a", 0.2344, 0.4534, 0.3196], ["S", "4a", 0.0041, 0.0988, 0.7388], ["S", "4a", 0.0041, 0.6121, 0.5509], ["S", "4a", 0.0246, 0.8854, 0.2294], ["S", "4a", 0.0326, 0.871, 0.4628], ["S", "4a", 0.2288, 0.8666, 0.854], ["S", "4a", 0.231, 0.6222, 0.1593], ["S", "4a", 0.2383, 0.6161, 0.9473], ["S", "4a", 0.2402, 0.6425, 0.3586]]}}, "values": {"volume_Å3_per_atom": 32.4, "density_g_per_cm3": 3.95, "formation_energy_eV_per_atom": -0.715, "band_gap_eV": 2.24, "least_direct_gap_eV": 2.24, "magnetic_order": "none"}, "measured": ["Measured at an unlisted temperature: a = 7.667 Å, b = 12.341 Å and c = 17.901 Å (Morris et al., Chemistry of Materials, 2013; COD 4001814). The relaxed volume is 7.1% larger. In the measured cell, the relaxed fractional coordinates put every atom within 0.12 Å of its measured place."], "notes_on_the_results": {"notes": ["Relaxed Cs₂HgSn₃S₈: space group P2_12_12_1, 56 atoms in the primitive cell, 32.40 Å³ per atom, 3.95 g/cm³", "Neighbours: Cs1 has 11 S at 3.61 to 4.51 Å [1 more S at 5.04 Å]. Cs2 has 9 S at 3.56 to 4.19 Å [1 more S at 5.01 Å]. Hg has 4 S (1 at 2.58, 1 at 2.62 and 2 at 2.63 Å) [HgS₄ tetrahedron, angles 99 to 115°]. Sn1, Sn2 and Sn3 have 4 S at 2.36 to 2.48 Å [SnS₄ tetrahedron, angles 94 to 117°]. S1 and S7 have 2 Sn at 2.43 to 2.48 Å (85 to 101° apart) and 3 Cs at 3.64 to 4.33 Å. S2 has 2 Sn at 2.43 and 2.48 Å (103° apart) and 2 Cs at 3.76 and 4.19 Å. S3 and S5 have 1 Sn at 2.36 to 2.37 Å, 1 Hg at 2.58 to 2.63 Å (Sn–S–Hg 100 to 102°) and 2 Cs at 3.61 to 3.78 Å. S4 has 1 Sn at 2.36 Å, 1 Hg at 2.62 Å (Sn–S–Hg 99°) and 3 Cs (1 at 3.86, 1 at 4.07 and 1 at 4.12 Å). S6 has 1 Sn at 2.36 Å, 1 Hg at 2.63 Å (Sn–S–Hg 108°) and 1 Cs at 3.56 Å. S8 has 2 Sn at 2.44 and 2.46 Å (86° apart) and 2 Cs at 3.77 and 4.23 Å. The shortest Sn–Sn distance is 3.34 Å and Hg–Sn 3.79 Å.", "Formation energy: −0.715 eV per atom, from bcc Cs (space group Im-3m), fcc Hg (space group Fm-3m, not its usual form), grey Sn (space group Fd-3m) and orthorhombic S₈ (space group Fddd).", "Magnetism: no moments survive from a start with parallel spins.", "Band gap (LAK): 2.24 eV, direct, at Γ."]}, "run_times": {"this_calculation": ["The learned potential PET-MAD, first guess at the structure, which DFT may not use (56 atoms): 11 s on 4 vCPUs (Intel Xeon).", "VASP, LAK single point, 2 runs (56 atoms): 31 min (4 k-points, spin-polarised, light settings) and 45 min (12 k-points) on 16 vCPUs (Intel Xeon).", "The learned potential PET-OMat, finite-difference Hessian to precondition DFT's relaxation (56 atoms): 23 s on 4 vCPUs (AMD EPYC).", "VASP, LAK relaxation (56 atoms, 4 k-points, 23 steps): 5.5 h on 16 vCPUs (Intel Xeon).", "VASP, LAK single point with band energies (56 atoms, 6 k-points, bands at 37 k-points): 2.0 h on 16 vCPUs (Intel Xeon).", "Together these used 141 vCPU-hours."]}}